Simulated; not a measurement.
{"formula": "ZnSnSb2", "space_group": "I-42d", "property": "point defect", "of": {"defect": "Nb on Sn's site"}, "method": {"name": "HSE06 supercell at one k-point, with the atoms held where r²SCAN+rVV10 left them after a search in PBEsol, and corrected for its size", "program": "VASP 6.6.1, with our DFT code for the band gap and the permittivities, our DFT code for the step to the valence-band top, and pydefect 0.10.1 for the correction", "known_error": "Twenty donors' levels were 0.13 eV from measured ones on average, but the eight deeper than 0.1 eV were 0.3 off and the worst 1.2. Any check of this hybrid's levels against measurement, here or in the notes, used r²SCAN's step from the supercell's highest filled level to the valence-band top. None was repeated with the hybrid's own step, which is used here. That step is calculated in our DFT code, and is taken to be the same in VASP."}, "notes": ["Where Nb has a partly filled d or f shell, its levels are less sure, since its structures and spins are r²SCAN's, and a hybrid too can misplace such a shell.", "Each charge's spin was chosen in PBEsol, at a k-point that splits degenerate levels, so a higher one may be the true one. Only the nearest neighbours are listed, so longer bonds may be left out.", "The remaining notes are on the crystal's structure and ground state.", "With spin–orbit coupling a gap in r²SCAN+rVV10 is usually too narrow, so it needn't be nearer the real one than the gap without."], "caution": "Some of these results are doubtful; see the notes after them.", "values": {"host_band_gap_eV": 0.57, "stable_charges": [0, -1], "transition_levels": [{"charges": "0/-1", "above_valence_band_eV": 0.21, "below_conduction_band_eV": 0.36}]}, "structure": {"cell": {"a": 6.277, "c": 12.607}, "sites": [["Zn", "4a", 0, 0, 0], ["Sn", "4b", 0, 0, 0.5], ["Sb", "8d", 0.2234, 0.25, 0.125]], "relaxed_in": "r²SCAN+rVV10", "starting_structure": "a calculated one from the Materials Project"}, "ground_state": {"method": "r²SCAN+rVV10", "program": "our DFT code", "energy_above_hull_meV_per_atom": 0, "magnetic_order": "none"}, "notes_on_the_results": {"notes": ["Charges from +1 to −3 were calculated, in a supercell of 48 atoms whose images lie 11.8 Å apart. There, at one mean-value k-point, away from Γ, VASP relaxed 17 defect structures with PBEsol, and then, with r²SCAN+rVV10, the best at each charge that the defect held. A relaxation stops, often at its first step in the second functional, once it is predicted to gain under 4 meV more in the first or 8 meV in the second, and that gain is counted. One that runs out of steps may have up to 50 meV left. The size correction (after Kumagai and Oba) uses a static permittivity of 15.2 to 15.4 by axis, from our DFT code's perturbation theory with r²SCAN. That functional gives this crystal a direct gap of only 0.26 eV, so the permittivity is a rough one, from a coarse k-mesh that avoids the points of high symmetry.", "VASP then ran HSE06 on three of the defect's structures and on the perfect cell, with the atoms held. Those are the states that were stable in r²SCAN or might become so, and the hybrid hasn't tested any other charge. The valence-band top is the perfect cell's highest level, moved by HSE06's own step from its k-point to the true top, and the gap of 0.6 eV is HSE06's by our DFT code. Spin–orbit coupling is left out, and may narrow that gap by up to a few tenths of an eV. The step from the perfect cell's highest filled level to the valence-band top is 0.55 eV, by two HSE06 runs in our DFT code on r²SCAN+rVV10's structures: the perfect supercell at its one k-point, and the crystal's own cell on a k-mesh. Having only one k-point shifts that level, usually downwards through the exact exchange, and counting the step from it cancels that error.", "As the Fermi level rises through the gap, the defect's charge goes from 0 to −1. (0/−1) lies 0.21 eV above the valence-band top and 0.36 eV below the conduction-band bottom. No positive state was found to be stable in the gap (though the crossing (+1/0) lies only 0.31 eV inside the valence band).", "Counting from the valence-band top, the study from r²SCAN+rVV10's energies, in the same gap, has (0/−1) at 0.20 eV.", "At a charge of 0, with one unpaired electron and 80% of the atoms' spin on one Nb, it has 4 Sb at 2.74 Å, where Sn had 4 Sb at 2.82 Å. At a charge of −1, with two unpaired electrons and 85% of the atoms' spin on one Nb, it has 4 Sb at 2.76 Å, where Sn had 4 Sb at 2.82 Å.", "The remaining notes are on the crystal's structure and ground state.", "In r²SCAN+rVV10, a gap as narrow as this crystal's is often half the real one, or less."]}, "run_times": {"this_property": ["Our DFT code, r²SCAN single point, 2 runs (8 atoms): 7 s (36 k-points) and 10 s (147 k-points) on 4 vCPUs (AMD EPYC).", "Our DFT code, r²SCAN single point with band energies, 5 runs (8 atoms): from 10 s (75 k-points, bands at 4 k-points) to 23 s (5×5×5 k-mesh, bands at 61 k-points) on 4 vCPUs (AMD EPYC), summing to 68 s.", "Our DFT code, HSE06 single point with band energies, 2 runs (8 atoms, 75 k-points, bands at 3 k-points): 73 s to 1.9 min each on 16 vCPUs (AMD EPYC).", "Our DFT code, r²SCAN DFPT permittivity and Born charges with their ground state (8 atoms, 32 k-points): 4.1 min on 4 vCPUs (AMD EPYC).", "Our DFT code, r²SCAN DFPT Γ-point phonons with their ground state (8 atoms, 32 k-points): 21 min on 4 vCPUs (AMD EPYC).", "pydefect, finite-size charge corrections, 21 runs: 2 to 3 s each on 4 vCPUs, summing to 45 s.", "Our DFT code, HSE06 single point of the perfect supercell for the step to the valence-band top (48 atoms, 1 k-point): 29 s on 16 vCPUs (Intel Xeon).", "Our DFT code, HSE06 single point with band edges for the step to the valence-band top (8 atoms, 100 k-points): 35 s on 16 vCPUs (Intel Xeon).", "Its runs, timed or not, include those on the perfect crystal, and the semilocal search for the defect's structures."]}}